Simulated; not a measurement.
{"material": "amorphous Si₀.₇Sr₀.₃O₁.₂₄N₀.₃₁ on GaN", "family": "amorphous insulators on GaN and silicon carbide", "design": {"channel": "GaN", "host": "Si", "guest": "Sr", "share": 0.3, "nitrogen": 0.2}, "what": "one periodic stack of amorphous Si₀.₇Sr₀.₃O₁.₂₄N₀.₃₁ and GaN(0001), with two interfaces", "formula": "Ga120Sr14H18N136O65Si33", "method": "Quenched from the melt with the learned potential PET-MAD, and partly relaxed in r²SCAN with the channel's inner planes held. The barriers use this stack's line-up, HSE06 edges for the channel, and dielectric-dependent PBE0 edges for the vibrating glass. The channel is two mirrored halves, whose backs are capped with hydrogen and face each other across a gap.", "check_against_measurements": {"summary": "Barriers for holes were compared with 18 photoemission values from three groups, mostly of simple oxides on GaN. A change of insulator within one group's values was 0.63 eV off, against 1.03 eV for predicting no change, but among the metal oxides alone it was hardly better than predicting no change. Barriers for electrons failed the same check (1.6 eV off, no better than no change), and oxynitrides, the interface's own dipole and the other properties are unchecked.", "properties": {"barrier for holes": {"bar": "missed, with an error in a change of 0.63 eV, where 0.5 was allowed and predicting no change gives 1.03", "least_change_taken_as_resolved": "0.65 eV"}}, "failed": {"barrier for electrons": "an error in a change of 1.63 eV, against a bar of 0.50 and 1.60 for predicting no change"}}, "known_limit": "Against 12 measured cases on GaN and SiC, ten of this method's conduction edges were within about 0.8 eV, as often high as low. MgO's was about 3 eV too low, and that of an oxide of Al and Ti 1.5 eV too high. So a change in the barrier for electrons between insulators was no better than predicting none.", "caveats": ["By our own rule, a cell is partly crystallised if its cations' strongest Bragg peak is over half a perfect crystal's. Glassy ones have 0.15 to 0.4 of it, and some lie between.", "The hybrid's gaps of these glasses can miss those of real films by about 2 eV either way. Silica's is 9.9 eV against a measured 8.9 (Afanas'ev and Stesmans, 2000), and MgO's barriers on GaN are 2.3 eV for holes and 0.1 for electrons, against a measured 1.2 and 2.8 (Supardan and colleagues, 2019)."], "against_photoemission": "This very pair wasn't compared. In the check's SiO₂ on GaN, the barrier for holes is within 0.1 eV of the median of 2 series of measurements (whose values span 1.2 eV). Nitrogen moves the valence edge, and this design may miss by another amount.", "quench_ps": 13.8, "partly_crystallised": false, "strongest_bragg_peak_of_the_cations": 0.161, "barriers_ev": {"electrons": 2.509, "holes": 0.865}, "r2scan_gap_at_one_k_point_ev": 1.625, "largest_force_left_ev_angstrom": 0.075, "structure_from_learned_potential": {"lattice_angstrom": [[9.567, 5.524, 0.0], [-9.567, 5.524, 0.0], [0.0, 0.0, 47.623]], "sites_fractional": [["Ga", 0.0003, 0.5032, 0.5885], ["Ga", 0.1614, 0.8424, 0.5888], ["Ga", 0.99, 0.001, 0.5876], ["Ga", 0.1681, 0.3381, 0.5902], ["Ga", 0.3297, 0.6673, 0.5865], ["Ga", 0.335, 0.1707, 0.5894], ["Ga", 0.5017, 0.501, 0.5849], ["Ga", 0.6541, 0.8288, 0.5928], ["Ga", 0.5021, 0.0033, 0.5887], ["Ga", 0.6719, 0.3364, 0.5904], ["Ga", 0.8348, 0.6691, 0.5894], ["Ga", 0.833, 0.1699, 0.5906], ["N", 0.164, 0.6751, 0.5765], ["N", 0.3325, 0.0016, 0.5764], ["N", 0.1648, 0.1685, 0.5771], ["N", 0.331, 0.4996, 0.5737], ["N", 0.4972, 0.8341, 0.5757], ["N", 0.5034, 0.332, 0.5757], ["N", 0.6682, 0.6713, 0.5756], ["N", 0.8204, 0.9989, 0.5759], ["N", 0.6679, 0.1704, 0.5758], ["N", 0.8334, 0.5033, 0.5753], ["N", 0.9989, 0.8389, 0.5745], ["N", 0.0025, 0.3358, 0.5758], ["Ga", 0.1658, 0.6678, 0.5347], ["Ga", 0.3333, 0.9999, 0.5349], ["Ga", 0.1664, 0.1673, 0.5352], ["Ga", 0.3322, 0.499, 0.5336], ["Ga", 0.5014, 0.8338, 0.5348], ["Ga", 0.5012, 0.3324, 0.5345], ["Ga", 0.6681, 0.6691, 0.5348], ["Ga", 0.8301, 0.9996, 0.5352], ["Ga", 0.6677, 0.1677, 0.535], ["Ga", 0.8328, 0.5004, 0.5347], ["Ga", 0.9997, 0.8338, 0.5341], ["Ga", 0.0004, 0.333, 0.5349], ["N", 0.0, 0.5, 0.5212], ["N", 0.1667, 0.8333, 0.5212], ["N", 0.0, 0.0, 0.5212], ["N", 0.1667, 0.3333, 0.5212], ["N", 0.3333, 0.6667, 0.5212], ["N", 0.3333, 0.1667, 0.5212], ["N", 0.5, 0.5, 0.5212], ["N", 0.6667, 0.8333, 0.5212], ["N", 0.5, 0.0, 0.5212], ["N", 0.6667, 0.3333, 0.5212], ["N", 0.8333, 0.6667, 0.5212], ["N", 0.8333, 0.1667, 0.5212], ["Ga", 0.0, 0.5, 0.4801], ["Ga", 0.1667, 0.8333, 0.4801], ["Ga", 0.0, 0.0, 0.4801], ["Ga", 0.1667, 0.3333, 0.4801], ["Ga", 0.3333, 0.6667, 0.4801], ["Ga", 0.3333, 0.1667, 0.4801], ["Ga", 0.5, 0.5, 0.4801], ["Ga", 0.6667, 0.8333, 0.4801], ["Ga", 0.5, 0.0, 0.4801], ["Ga", 0.6667, 0.3333, 0.4801], ["Ga", 0.8333, 0.6667, 0.4801], ["Ga", 0.8333, 0.1667, 0.4801], ["N", 0.1667, 0.6667, 0.4666], ["N", 0.3333, 1.0, 0.4666], ["N", 0.1667, 0.1667, 0.4666], ["N", 0.3333, 0.5, 0.4666], ["N", 0.5, 0.8333, 0.4666], ["N", 0.5, 0.3333, 0.4666], ["N", 0.6667, 0.6667, 0.4666], ["N", 0.8333, 1.0, 0.4666], ["N", 0.6667, 0.1667, 0.4666], ["N", 0.8333, 0.5, 0.4666], ["N", 0.0, 0.8333, 0.4666], ["N", 1.0, 0.3333, 0.4666], ["Ga", 0.1667, 0.6667, 0.4256], ["Ga", 0.3333, 1.0, 0.4256], ["Ga", 0.1667, 0.1667, 0.4256], ["Ga", 0.3333, 0.5, 0.4256], ["Ga", 0.5, 0.8333, 0.4256], ["Ga", 0.5, 0.3333, 0.4256], ["Ga", 0.6667, 0.6667, 0.4256], ["Ga", 0.8333, 1.0, 0.4256], ["Ga", 0.6667, 0.1667, 0.4256], ["Ga", 0.8333, 0.5, 0.4256], ["Ga", 0.0, 0.8333, 0.4256], ["Ga", 1.0, 0.3333, 0.4256], ["N", 0.0, 0.5, 0.4121], ["N", 0.1667, 0.8333, 0.4121], ["N", 0.0, 0.0, 0.4121], ["N", 0.1667, 0.3333, 0.4121], ["N", 0.3333, 0.6667, 0.4121], ["N", 0.3333, 0.1667, 0.4121], ["N", 0.5, 0.5, 0.4121], ["N", 0.6667, 0.8333, 0.4121], ["N", 0.5, 0.0, 0.4121], ["N", 0.6667, 0.3333, 0.4121], ["N", 0.8333, 0.6667, 0.4121], ["N", 0.8333, 0.1667, 0.4121], ["Ga", 0.0, 0.5, 0.371], ["Ga", 0.1667, 0.8333, 0.371], ["Ga", 0.0, 0.0, 0.371], ["Ga", 0.1667, 0.3333, 0.371], ["Ga", 0.3333, 0.6667, 0.371], ["Ga", 0.3333, 0.1667, 0.371], ["Ga", 0.5, 0.5, 0.371], ["Ga", 0.6667, 0.8333, 0.371], ["Ga", 0.5, 0.0, 0.371], ["Ga", 0.6667, 0.3333, 0.371], ["Ga", 0.8333, 0.6667, 0.371], ["Ga", 0.8333, 0.1667, 0.371], ["N", 0.1667, 0.6667, 0.3576], ["N", 0.3333, 1.0, 0.3576], ["N", 0.1667, 0.1667, 0.3576], ["N", 0.3333, 0.5, 0.3576], ["N", 0.5, 0.8333, 0.3576], ["N", 0.5, 0.3333, 0.3576], ["N", 0.6667, 0.6667, 0.3576], ["N", 0.8333, 1.0, 0.3576], ["N", 0.6667, 0.1667, 0.3576], ["N", 0.8333, 0.5, 0.3576], ["N", 0.0, 0.8333, 0.3576], ["N", 1.0, 0.3333, 0.3576], ["H", 0.3333, 1.0, 0.3362], ["H", 0.1667, 0.1667, 0.3362], ["H", 0.3333, 0.5, 0.3362], ["H", 0.5, 0.8333, 0.3362], ["H", 0.6667, 0.6667, 0.3362], ["H", 0.6667, 0.1667, 0.3362], ["H", 0.8333, 0.5, 0.3362], ["H", 0.0, 0.8333, 0.3362], ["H", 1.0, 0.3333, 0.3362], ["Ga", 0.0077, 0.4971, 0.0025], ["Ga", 0.1696, 0.831, 0.0007], ["Ga", 0.9947, 0.9959, 0.9981], ["Ga", 0.1673, 0.3299, 0.0018], ["Ga", 0.335, 0.6691, 0.001], ["Ga", 0.33, 0.1654, 0.0007], ["Ga", 0.5021, 0.4982, 0.9997], ["Ga", 0.6706, 0.8341, 0.0017], ["Ga", 0.502, 0.9981, 0.9993], ["Ga", 0.6632, 0.328, 0.0001], ["Ga", 0.84, 0.6618, 0.9988], ["Ga", 0.8371, 0.167, 0.0], ["N", 0.1708, 0.6653, 0.0158], ["N", 0.3373, 0.0018, 0.0129], ["N", 0.1627, 0.162, 0.0138], ["N", 0.3347, 0.4987, 0.0124], ["N", 0.5022, 0.8337, 0.0146], ["N", 0.4987, 0.332, 0.0143], ["N", 0.6719, 0.664, 0.0117], ["N", 0.8343, 0.0009, 0.0139], ["N", 0.6681, 0.1642, 0.0127], ["N", 0.8339, 0.4943, 0.0128], ["N", 0.9986, 0.8315, 0.0128], ["N", 0.0029, 0.3291, 0.0149], ["Ga", 0.1676, 0.6669, 0.0556], ["Ga", 0.3342, 0.0003, 0.0543], ["Ga", 0.1657, 0.1654, 0.0547], ["Ga", 0.3336, 0.5001, 0.0544], ["Ga", 0.5001, 0.8339, 0.055], ["Ga", 0.4997, 0.333, 0.0548], ["Ga", 0.6678, 0.6661, 0.0541], ["Ga", 0.8344, 0.0008, 0.0546], ["Ga", 0.6668, 0.166, 0.0542], ["Ga", 0.8331, 0.4994, 0.0543], ["Ga", 0.9996, 0.8334, 0.054], ["Ga", 0.0002, 0.3326, 0.0554], ["N", 0.0, 0.5, 0.068], ["N", 0.1667, 0.8333, 0.068], ["N", 0.0, 0.0, 0.068], ["N", 0.1667, 0.3333, 0.068], ["N", 0.3333, 0.6667, 0.068], ["N", 0.3333, 0.1667, 0.068], ["N", 0.5, 0.5, 0.068], ["N", 0.6667, 0.8333, 0.068], ["N", 0.5, 0.0, 0.068], ["N", 0.6667, 0.3333, 0.068], ["N", 0.8333, 0.6667, 0.068], ["N", 0.8333, 0.1667, 0.068], ["Ga", 0.0, 0.5, 0.1091], ["Ga", 0.1667, 0.8333, 0.1091], ["Ga", 0.0, 0.0, 0.1091], ["Ga", 0.1667, 0.3333, 0.1091], ["Ga", 0.3333, 0.6667, 0.1091], ["Ga", 0.3333, 0.1667, 0.1091], ["Ga", 0.5, 0.5, 0.1091], ["Ga", 0.6667, 0.8333, 0.1091], ["Ga", 0.5, 0.0, 0.1091], ["Ga", 0.6667, 0.3333, 0.1091], ["Ga", 0.8333, 0.6667, 0.1091], ["Ga", 0.8333, 0.1667, 0.1091], ["N", 0.1667, 0.6667, 0.1225], ["N", 0.3333, 1.0, 0.1225], ["N", 0.1667, 0.1667, 0.1225], ["N", 0.3333, 0.5, 0.1225], ["N", 0.5, 0.8333, 0.1225], ["N", 0.5, 0.3333, 0.1225], ["N", 0.6667, 0.6667, 0.1225], ["N", 0.8333, 1.0, 0.1225], ["N", 0.6667, 0.1667, 0.1225], ["N", 0.8333, 0.5, 0.1225], ["N", 0.0, 0.8333, 0.1225], ["N", 1.0, 0.3333, 0.1225], ["Ga", 0.1667, 0.6667, 0.1636], ["Ga", 0.3333, 1.0, 0.1636], ["Ga", 0.1667, 0.1667, 0.1636], ["Ga", 0.3333, 0.5, 0.1636], ["Ga", 0.5, 0.8333, 0.1636], ["Ga", 0.5, 0.3333, 0.1636], ["Ga", 0.6667, 0.6667, 0.1636], ["Ga", 0.8333, 1.0, 0.1636], ["Ga", 0.6667, 0.1667, 0.1636], ["Ga", 0.8333, 0.5, 0.1636], ["Ga", 0.0, 0.8333, 0.1636], ["Ga", 1.0, 0.3333, 0.1636], ["N", 0.0, 0.5, 0.177], ["N", 0.1667, 0.8333, 0.177], ["N", 0.0, 0.0, 0.177], ["N", 0.1667, 0.3333, 0.177], ["N", 0.3333, 0.6667, 0.177], ["N", 0.3333, 0.1667, 0.177], ["N", 0.5, 0.5, 0.177], ["N", 0.6667, 0.8333, 0.177], ["N", 0.5, 0.0, 0.177], ["N", 0.6667, 0.3333, 0.177], ["N", 0.8333, 0.6667, 0.177], ["N", 0.8333, 0.1667, 0.177], ["Ga", 0.0, 0.5, 0.2181], ["Ga", 0.1667, 0.8333, 0.2181], ["Ga", 0.0, 0.0, 0.2181], ["Ga", 0.1667, 0.3333, 0.2181], ["Ga", 0.3333, 0.6667, 0.2181], ["Ga", 0.3333, 0.1667, 0.2181], ["Ga", 0.5, 0.5, 0.2181], ["Ga", 0.6667, 0.8333, 0.2181], ["Ga", 0.5, 0.0, 0.2181], ["Ga", 0.6667, 0.3333, 0.2181], ["Ga", 0.8333, 0.6667, 0.2181], ["Ga", 0.8333, 0.1667, 0.2181], ["N", 0.1667, 0.6667, 0.2316], ["N", 0.3333, 1.0, 0.2316], ["N", 0.1667, 0.1667, 0.2316], ["N", 0.3333, 0.5, 0.2316], ["N", 0.5, 0.8333, 0.2316], ["N", 0.5, 0.3333, 0.2316], ["N", 0.6667, 0.6667, 0.2316], ["N", 0.8333, 1.0, 0.2316], ["N", 0.6667, 0.1667, 0.2316], ["N", 0.8333, 0.5, 0.2316], ["N", 0.0, 0.8333, 0.2316], ["N", 1.0, 0.3333, 0.2316], ["H", 0.3333, 1.0, 0.253], ["H", 0.1667, 0.1667, 0.253], ["H", 0.3333, 0.5, 0.253], ["H", 0.5, 0.8333, 0.253], ["H", 0.6667, 0.6667, 0.253], ["H", 0.6667, 0.1667, 0.253], ["H", 0.8333, 0.5, 0.253], ["H", 0.0, 0.8333, 0.253], ["H", 1.0, 0.3333, 0.253], ["O", 0.9541, 0.8696, 0.8621], ["O", 0.0438, 0.7115, 0.6747], ["O", 0.611, 0.0931, 0.6789], ["O", 0.4489, 0.8216, 0.6684], ["Si", 0.4899, 0.9789, 0.6585], ["O", 0.6046, 0.348, 0.8675], ["N", 0.1787, 0.8368, 0.871], ["O", 0.1736, 0.4469, 0.7473], ["Si", 0.1442, 0.1186, 0.7646], ["O", 0.8576, 0.2154, 0.6286], ["N", 0.0062, 0.0297, 0.9596], ["O", 0.7104, 0.5847, 0.6856], ["O", 0.8768, 0.6298, 0.9584], ["Sr", 0.5487, 0.3825, 0.8192], ["Si", 0.8457, 0.6441, 0.8068], ["Sr", 0.377, 0.1154, 0.8667], ["Sr", 0.1982, 0.9006, 0.7124], ["Si", 0.5492, 0.7503, 0.6652], ["Si", 0.8895, 0.8303, 0.7564], ["Si", 0.0522, 0.6479, 0.9512], ["Si", 0.8539, 0.354, 0.6407], ["O", 0.2199, 0.4225, 0.8828], ["Si", 0.7667, 0.7447, 0.6942], ["O", 0.3468, 0.9825, 0.6656], ["Si", 0.2516, 0.0366, 0.6494], ["O", 0.0441, 0.138, 0.787], ["O", 0.7092, 0.1589, 0.7306], ["N", 0.7229, 0.6773, 0.819], ["Sr", 0.722, 0.7841, 0.8758], ["N", 0.4964, 0.5202, 0.8835], ["Sr", 0.839, 0.5019, 0.7093], ["O", 0.5313, 0.8132, 0.9172], ["O", 0.8832, 0.8129, 0.9204], ["Si", 0.9854, 0.7756, 0.6523], ["O", 0.4736, 0.7896, 0.863], ["Si", 0.1358, 0.3176, 0.7257], ["O", 0.39, 0.6916, 0.9631], ["O", 0.2781, 0.1342, 0.7811], ["O", 0.2797, 0.72, 0.9043], ["Si", 0.5798, 0.1463, 0.7095], ["O", 0.5963, 0.2961, 0.706], ["O", 0.1175, 0.6097, 0.7795], ["Si", 0.8546, 0.2329, 0.7472], ["O", 0.0524, 0.9611, 0.7511], ["O", 0.4767, 0.9962, 0.8953], ["Si", 0.4234, 0.7101, 0.8321], ["O", 0.182, 0.076, 0.674], ["N", 0.132, 0.101, 0.9133], ["N", 0.8177, 0.9816, 0.8232], ["O", 0.4226, 0.5769, 0.6658], ["O", 0.4383, 0.119, 0.8188], ["O", 0.5017, 0.4722, 0.9603], ["O", 0.2045, 0.2302, 0.7394], ["Sr", 0.04, 0.1151, 0.8557], ["Si", 0.2733, 0.7519, 0.7857], ["N", 0.6444, 0.7916, 0.6947], ["Si", 0.3533, 0.5097, 0.635], ["O", 0.1036, 0.6276, 0.7228], ["O", 0.8895, 0.375, 0.6736], ["O", 0.9894, 0.4941, 0.6268], ["Si", 0.4857, 0.322, 0.9505], ["Si", 0.4361, 0.8365, 0.8928], ["O", 0.1495, 0.3174, 0.9575], ["N", 0.9881, 0.3454, 0.9137], ["N", 0.0461, 0.5008, 0.9635], ["O", 0.9389, 0.9919, 0.6247], ["Si", 0.292, 0.0297, 0.8037], ["Sr", 0.9848, 0.4637, 0.8214], ["O", 0.1654, 0.3618, 0.6941], ["O", 0.4907, 0.3134, 0.9163], ["Si", 0.0554, 0.3933, 0.8821], ["O", 0.6084, 0.2967, 0.9626], ["Si", 0.5251, 0.835, 0.9519], ["N", 0.3193, 0.1921, 0.9606], ["Si", 0.1607, 0.1636, 0.9469], ["Si", 0.0673, 0.8419, 0.8477], ["O", 0.2563, 0.89, 0.786], ["Si", 0.1305, 0.692, 0.8888], ["Si", 0.3518, 0.4398, 0.863], ["O", 0.2023, 0.3644, 0.6305], ["O", 0.1345, 0.8898, 0.6315], ["Sr", 0.5433, 0.38, 0.6627], ["O", 0.3767, 0.7549, 0.7632], ["O", 0.7081, 0.3474, 0.6294], ["O", 0.553, 0.7785, 0.811], ["O", 0.7298, 0.5524, 0.9075], ["N", 0.7889, 0.8887, 0.7727], ["N", 0.0158, 0.6551, 0.9162], ["O", 0.3452, 0.162, 0.628], ["Si", 0.0077, 0.3466, 0.9478], ["O", 0.3662, 0.5451, 0.8368], ["O", 0.9016, 0.7153, 0.7753], ["Sr", 0.0132, 0.1617, 0.6641], ["O", 0.9206, 0.4021, 0.7508], ["O", 0.8669, 0.2163, 0.962], ["O", 0.5254, 0.007, 0.6263], ["O", 0.9644, 0.2049, 0.7297], ["O", 0.0765, 0.5471, 0.871], ["O", 0.3135, 0.2919, 0.8496], ["Sr", 0.5693, 0.8799, 0.7354], ["Si", 0.0895, 0.5324, 0.7488], ["N", 0.168, 0.8012, 0.9631], ["O", 0.1668, 0.9843, 0.8277], ["Sr", 0.7313, 0.1408, 0.917], ["O", 0.3248, 0.6329, 0.624], ["O", 0.2969, 0.7245, 0.8188], ["N", 0.8555, 0.7098, 0.6276], ["O", 0.4745, 0.4828, 0.6229], ["O", 0.9743, 0.2941, 0.8562], ["O", 0.9913, 0.7048, 0.8264], ["Sr", 0.1515, 0.5659, 0.671], ["Si", 0.8723, 0.0509, 0.7914], ["O", 0.8478, 0.0116, 0.9061], ["Si", 0.8687, 0.6621, 0.924], ["Si", 0.8205, 0.8406, 0.6386], ["Si", 0.7186, 0.8193, 0.8082], ["O", 0.8284, 0.1629, 0.7784], ["O", 0.6689, 0.8516, 0.9633], ["Sr", 0.2819, 0.9733, 0.9291], ["Sr", 0.3529, 0.5254, 0.9266], ["Si", 0.9575, 0.986, 0.9239], ["O", 0.5116, 0.9729, 0.9593], ["Si", 0.5832, 0.4351, 0.8916], ["N", 0.8992, 0.8541, 0.6709], ["N", 0.6539, 0.8078, 0.6344], ["O", 0.7891, 0.4788, 0.8055], ["O", 0.4445, 0.0157, 0.7228], ["O", 0.8418, 0.7613, 0.7257]]}, "structure_after_r2scan": {"lattice_angstrom": [[9.567, 5.524, 0.0], [-9.567, 5.524, 0.0], [0.0, 0.0, 47.623]], "sites_fractional": [["Ga", 0.9995, 0.5022, 0.5885], ["Ga", 0.1608, 0.8415, 0.589], ["Ga", 0.9891, 0.9999, 0.5877], ["Ga", 0.1674, 0.3369, 0.5902], ["Ga", 0.3288, 0.6661, 0.5866], ["Ga", 0.334, 0.1694, 0.5895], ["Ga", 0.5012, 0.5004, 0.5852], ["Ga", 0.6538, 0.8284, 0.5928], ["Ga", 0.5013, 0.0025, 0.5889], ["Ga", 0.6713, 0.3356, 0.5904], ["Ga", 0.8342, 0.6683, 0.5895], ["Ga", 0.8324, 0.1693, 0.5905], ["N", 0.1634, 0.6741, 0.5765], ["N", 0.3319, 0.0009, 0.5765], ["N", 0.1641, 0.1675, 0.5772], ["N", 0.3307, 0.4988, 0.5737], ["N", 0.4965, 0.8333, 0.5758], ["N", 0.5027, 0.3313, 0.5758], ["N", 0.6674, 0.6707, 0.5757], ["N", 0.82, 0.9985, 0.5758], ["N", 0.6671, 0.1694, 0.5758], ["N", 0.8328, 0.5025, 0.5753], ["N", 0.9986, 0.8385, 0.5746], ["N", 0.0021, 0.3351, 0.5758], ["Ga", 0.1657, 0.6678, 0.5348], ["Ga", 0.3332, 0.9998, 0.535], ["Ga", 0.1663, 0.1672, 0.5353], ["Ga", 0.3321, 0.499, 0.5337], ["Ga", 0.5013, 0.8338, 0.5349], ["Ga", 0.5012, 0.3324, 0.5347], ["Ga", 0.668, 0.6689, 0.5349], ["Ga", 0.83, 0.9997, 0.5352], ["Ga", 0.6676, 0.1676, 0.5351], ["Ga", 0.8327, 0.5003, 0.5348], ["Ga", 0.9997, 0.8337, 0.5342], ["Ga", 0.0004, 0.333, 0.535], ["N", 0.0, 0.5, 0.5212], ["N", 0.1667, 0.8333, 0.5212], ["N", 0.0, 0.0, 0.5212], ["N", 0.1667, 0.3333, 0.5212], ["N", 0.3333, 0.6667, 0.5212], ["N", 0.3333, 0.1667, 0.5212], ["N", 0.5, 0.5, 0.5212], ["N", 0.6667, 0.8333, 0.5212], ["N", 0.5, 0.0, 0.5212], ["N", 0.6667, 0.3333, 0.5212], ["N", 0.8333, 0.6667, 0.5212], ["N", 0.8333, 0.1667, 0.5212], ["Ga", 0.0, 0.5, 0.4801], ["Ga", 0.1667, 0.8333, 0.4801], ["Ga", 0.0, 0.0, 0.4801], ["Ga", 0.1667, 0.3333, 0.4801], ["Ga", 0.3333, 0.6667, 0.4801], ["Ga", 0.3333, 0.1667, 0.4801], ["Ga", 0.5, 0.5, 0.4801], ["Ga", 0.6667, 0.8333, 0.4801], ["Ga", 0.5, 0.0, 0.4801], ["Ga", 0.6667, 0.3333, 0.4801], ["Ga", 0.8333, 0.6667, 0.4801], ["Ga", 0.8333, 0.1667, 0.4801], ["N", 0.1667, 0.6667, 0.4666], ["N", 0.3333, 1.0, 0.4666], ["N", 0.1667, 0.1667, 0.4666], ["N", 0.3333, 0.5, 0.4666], ["N", 0.5, 0.8333, 0.4666], ["N", 0.5, 0.3333, 0.4666], ["N", 0.6667, 0.6667, 0.4666], ["N", 0.8333, 1.0, 0.4666], ["N", 0.6667, 0.1667, 0.4666], ["N", 0.8333, 0.5, 0.4666], ["N", 0.0, 0.8333, 0.4666], ["N", 1.0, 0.3333, 0.4666], ["Ga", 0.1667, 0.6667, 0.4256], ["Ga", 0.3333, 1.0, 0.4256], ["Ga", 0.1667, 0.1667, 0.4256], ["Ga", 0.3333, 0.5, 0.4256], ["Ga", 0.5, 0.8333, 0.4256], ["Ga", 0.5, 0.3333, 0.4256], ["Ga", 0.6667, 0.6667, 0.4256], ["Ga", 0.8333, 1.0, 0.4256], ["Ga", 0.6667, 0.1667, 0.4256], ["Ga", 0.8333, 0.5, 0.4256], ["Ga", 0.0, 0.8333, 0.4256], ["Ga", 1.0, 0.3333, 0.4256], ["N", 0.0, 0.5, 0.4121], ["N", 0.1667, 0.8333, 0.4121], ["N", 0.0, 0.0, 0.4121], ["N", 0.1667, 0.3333, 0.4121], ["N", 0.3333, 0.6667, 0.4121], ["N", 0.3333, 0.1667, 0.4121], ["N", 0.5, 0.5, 0.4121], ["N", 0.6667, 0.8333, 0.4121], ["N", 0.5, 0.0, 0.4121], ["N", 0.6667, 0.3333, 0.4121], ["N", 0.8333, 0.6667, 0.4121], ["N", 0.8333, 0.1667, 0.4121], ["Ga", 0.0, 0.5, 0.371], ["Ga", 0.1667, 0.8333, 0.371], ["Ga", 0.0, 0.0, 0.371], ["Ga", 0.1667, 0.3333, 0.371], ["Ga", 0.3333, 0.6667, 0.371], ["Ga", 0.3333, 0.1667, 0.371], ["Ga", 0.5, 0.5, 0.371], ["Ga", 0.6667, 0.8333, 0.371], ["Ga", 0.5, 0.0, 0.371], ["Ga", 0.6667, 0.3333, 0.371], ["Ga", 0.8333, 0.6667, 0.371], ["Ga", 0.8333, 0.1667, 0.371], ["N", 0.1667, 0.6667, 0.3576], ["N", 0.3333, 1.0, 0.3576], ["N", 0.1667, 0.1667, 0.3576], ["N", 0.3333, 0.5, 0.3576], ["N", 0.5, 0.8333, 0.3576], ["N", 0.5, 0.3333, 0.3576], ["N", 0.6667, 0.6667, 0.3576], ["N", 0.8333, 1.0, 0.3576], ["N", 0.6667, 0.1667, 0.3576], ["N", 0.8333, 0.5, 0.3576], ["N", 0.0, 0.8333, 0.3576], ["N", 1.0, 0.3333, 0.3576], ["H", 0.3333, 1.0, 0.3362], ["H", 0.1667, 0.1667, 0.3362], ["H", 0.3333, 0.5, 0.3362], ["H", 0.5, 0.8333, 0.3362], ["H", 0.6667, 0.6667, 0.3362], ["H", 0.6667, 0.1667, 0.3362], ["H", 0.8333, 0.5, 0.3362], ["H", 0.0, 0.8333, 0.3362], ["H", 1.0, 0.3333, 0.3362], ["Ga", 0.008, 0.4975, 0.0022], ["Ga", 0.1703, 0.8312, 0.0002], ["Ga", 0.9952, 0.9963, 0.9982], ["Ga", 0.1674, 0.33, 0.0015], ["Ga", 0.3353, 0.6689, 0.0007], ["Ga", 0.3305, 0.1658, 0.0003], ["Ga", 0.5023, 0.498, 0.9994], ["Ga", 0.6707, 0.8337, 0.0015], ["Ga", 0.5028, 0.9979, 0.999], ["Ga", 0.6629, 0.328, 0.9999], ["Ga", 0.8404, 0.6623, 0.9986], ["Ga", 0.8371, 0.1676, 0.9997], ["N", 0.1712, 0.6653, 0.0156], ["N", 0.3381, 0.0022, 0.0126], ["N", 0.1636, 0.1628, 0.0138], ["N", 0.3352, 0.4987, 0.0123], ["N", 0.5026, 0.8336, 0.0145], ["N", 0.499, 0.3322, 0.0142], ["N", 0.6721, 0.6637, 0.0118], ["N", 0.8342, 0.0013, 0.0137], ["N", 0.6684, 0.1646, 0.0126], ["N", 0.8342, 0.4945, 0.0126], ["N", 0.9992, 0.8316, 0.0128], ["N", 0.0032, 0.3295, 0.0148], ["Ga", 0.1677, 0.667, 0.0554], ["Ga", 0.3344, 0.0004, 0.054], ["Ga", 0.1659, 0.1656, 0.0546], ["Ga", 0.3336, 0.5001, 0.0542], ["Ga", 0.5001, 0.8339, 0.0548], ["Ga", 0.4996, 0.333, 0.0546], ["Ga", 0.6678, 0.666, 0.0539], ["Ga", 0.8342, 0.0009, 0.0544], ["Ga", 0.6667, 0.166, 0.054], ["Ga", 0.833, 0.4994, 0.0542], ["Ga", 0.9996, 0.8334, 0.0539], ["Ga", 0.0003, 0.3326, 0.0552], ["N", 0.0, 0.5, 0.068], ["N", 0.1667, 0.8333, 0.068], ["N", 0.0, 0.0, 0.068], ["N", 0.1667, 0.3333, 0.068], ["N", 0.3333, 0.6667, 0.068], ["N", 0.3333, 0.1667, 0.068], ["N", 0.5, 0.5, 0.068], ["N", 0.6667, 0.8333, 0.068], ["N", 0.5, 0.0, 0.068], ["N", 0.6667, 0.3333, 0.068], ["N", 0.8333, 0.6667, 0.068], ["N", 0.8333, 0.1667, 0.068], ["Ga", 0.0, 0.5, 0.1091], ["Ga", 0.1667, 0.8333, 0.1091], ["Ga", 0.0, 0.0, 0.1091], ["Ga", 0.1667, 0.3333, 0.1091], ["Ga", 0.3333, 0.6667, 0.1091], ["Ga", 0.3333, 0.1667, 0.1091], ["Ga", 0.5, 0.5, 0.1091], ["Ga", 0.6667, 0.8333, 0.1091], ["Ga", 0.5, 0.0, 0.1091], ["Ga", 0.6667, 0.3333, 0.1091], ["Ga", 0.8333, 0.6667, 0.1091], ["Ga", 0.8333, 0.1667, 0.1091], ["N", 0.1667, 0.6667, 0.1225], ["N", 0.3333, 1.0, 0.1225], ["N", 0.1667, 0.1667, 0.1225], ["N", 0.3333, 0.5, 0.1225], ["N", 0.5, 0.8333, 0.1225], ["N", 0.5, 0.3333, 0.1225], ["N", 0.6667, 0.6667, 0.1225], ["N", 0.8333, 1.0, 0.1225], ["N", 0.6667, 0.1667, 0.1225], ["N", 0.8333, 0.5, 0.1225], ["N", 0.0, 0.8333, 0.1225], ["N", 1.0, 0.3333, 0.1225], ["Ga", 0.1667, 0.6667, 0.1636], ["Ga", 0.3333, 1.0, 0.1636], ["Ga", 0.1667, 0.1667, 0.1636], ["Ga", 0.3333, 0.5, 0.1636], ["Ga", 0.5, 0.8333, 0.1636], ["Ga", 0.5, 0.3333, 0.1636], ["Ga", 0.6667, 0.6667, 0.1636], ["Ga", 0.8333, 1.0, 0.1636], ["Ga", 0.6667, 0.1667, 0.1636], ["Ga", 0.8333, 0.5, 0.1636], ["Ga", 0.0, 0.8333, 0.1636], ["Ga", 1.0, 0.3333, 0.1636], ["N", 0.0, 0.5, 0.177], ["N", 0.1667, 0.8333, 0.177], ["N", 0.0, 0.0, 0.177], ["N", 0.1667, 0.3333, 0.177], ["N", 0.3333, 0.6667, 0.177], ["N", 0.3333, 0.1667, 0.177], ["N", 0.5, 0.5, 0.177], ["N", 0.6667, 0.8333, 0.177], ["N", 0.5, 0.0, 0.177], ["N", 0.6667, 0.3333, 0.177], ["N", 0.8333, 0.6667, 0.177], ["N", 0.8333, 0.1667, 0.177], ["Ga", 0.0, 0.5, 0.2181], ["Ga", 0.1667, 0.8333, 0.2181], ["Ga", 0.0, 0.0, 0.2181], ["Ga", 0.1667, 0.3333, 0.2181], ["Ga", 0.3333, 0.6667, 0.2181], ["Ga", 0.3333, 0.1667, 0.2181], ["Ga", 0.5, 0.5, 0.2181], ["Ga", 0.6667, 0.8333, 0.2181], ["Ga", 0.5, 0.0, 0.2181], ["Ga", 0.6667, 0.3333, 0.2181], ["Ga", 0.8333, 0.6667, 0.2181], ["Ga", 0.8333, 0.1667, 0.2181], ["N", 0.1667, 0.6667, 0.2316], ["N", 0.3333, 1.0, 0.2316], ["N", 0.1667, 0.1667, 0.2316], ["N", 0.3333, 0.5, 0.2316], ["N", 0.5, 0.8333, 0.2316], ["N", 0.5, 0.3333, 0.2316], ["N", 0.6667, 0.6667, 0.2316], ["N", 0.8333, 1.0, 0.2316], ["N", 0.6667, 0.1667, 0.2316], ["N", 0.8333, 0.5, 0.2316], ["N", 0.0, 0.8333, 0.2316], ["N", 1.0, 0.3333, 0.2316], ["H", 0.3333, 1.0, 0.253], ["H", 0.1667, 0.1667, 0.253], ["H", 0.3333, 0.5, 0.253], ["H", 0.5, 0.8333, 0.253], ["H", 0.6667, 0.6667, 0.253], ["H", 0.6667, 0.1667, 0.253], ["H", 0.8333, 0.5, 0.253], ["H", 0.0, 0.8333, 0.253], ["H", 1.0, 0.3333, 0.253], ["O", 0.958, 0.8762, 0.8624], ["O", 0.0406, 0.7097, 0.6748], ["O", 0.6105, 0.0886, 0.6791], ["O", 0.4432, 0.8182, 0.6677], ["Si", 0.4874, 0.9774, 0.6587], ["O", 0.6056, 0.3542, 0.8665], ["N", 0.1805, 0.8392, 0.8711], ["O", 0.1759, 0.4516, 0.747], ["Si", 0.1451, 0.1229, 0.7639], ["O", 0.8557, 0.2141, 0.6286], ["N", 0.0076, 0.029, 0.9597], ["O", 0.7074, 0.5836, 0.6861], ["O", 0.8778, 0.6318, 0.9582], ["Sr", 0.5464, 0.3871, 0.8173], ["Si", 0.8464, 0.6517, 0.807], ["Sr", 0.3866, 0.1194, 0.8652], ["Sr", 0.1998, 0.8988, 0.7133], ["Si", 0.5452, 0.7482, 0.6653], ["Si", 0.8897, 0.8362, 0.7563], ["Si", 0.0517, 0.6487, 0.9509], ["Si", 0.8528, 0.353, 0.6408], ["O", 0.2202, 0.426, 0.8814], ["Si", 0.7627, 0.7437, 0.6945], ["O", 0.3461, 0.9839, 0.6662], ["Si", 0.2494, 0.0352, 0.6497], ["O", 0.0463, 0.1444, 0.7862], ["O", 0.7117, 0.1603, 0.7307], ["N", 0.7242, 0.6856, 0.8193], ["Sr", 0.7234, 0.7866, 0.8754], ["N", 0.496, 0.5233, 0.8836], ["Sr", 0.8391, 0.5027, 0.7092], ["O", 0.5299, 0.8118, 0.9171], ["O", 0.8859, 0.8155, 0.92], ["Si", 0.9829, 0.7749, 0.6527], ["O", 0.4751, 0.7923, 0.8631], ["Si", 0.1372, 0.3214, 0.7256], ["O", 0.3887, 0.6905, 0.9629], ["O", 0.2767, 0.1349, 0.7807], ["O", 0.2782, 0.7178, 0.9039], ["Si", 0.5811, 0.1444, 0.7096], ["O", 0.5962, 0.2936, 0.7056], ["O", 0.1159, 0.6097, 0.7801], ["Si", 0.8565, 0.2365, 0.7474], ["O", 0.0513, 0.9672, 0.7499], ["O", 0.4754, 0.9957, 0.8957], ["Si", 0.4267, 0.7157, 0.8319], ["O", 0.1773, 0.0736, 0.674], ["N", 0.1292, 0.1049, 0.9131], ["N", 0.8229, 0.9896, 0.8233], ["O", 0.4185, 0.5748, 0.666], ["O", 0.4405, 0.1212, 0.8174], ["O", 0.5002, 0.4716, 0.9601], ["O", 0.2097, 0.2371, 0.7391], ["Sr", 0.0449, 0.1212, 0.8556], ["Si", 0.2715, 0.7525, 0.7859], ["N", 0.6402, 0.7902, 0.6947], ["Si", 0.3507, 0.5071, 0.6352], ["O", 0.1046, 0.6319, 0.7231], ["O", 0.888, 0.374, 0.6736], ["O", 0.9882, 0.4929, 0.6267], ["Si", 0.4852, 0.3219, 0.9501], ["Si", 0.4352, 0.8361, 0.8929], ["O", 0.1483, 0.3167, 0.9579], ["N", 0.9914, 0.3463, 0.9135], ["N", 0.045, 0.501, 0.9631], ["O", 0.9352, 0.9896, 0.6247], ["Si", 0.2922, 0.0309, 0.803], ["Sr", 0.9727, 0.4587, 0.8211], ["O", 0.1624, 0.3624, 0.6937], ["O", 0.4921, 0.3158, 0.9159], ["Si", 0.0554, 0.3955, 0.8815], ["O", 0.6083, 0.2977, 0.9624], ["Si", 0.5256, 0.833, 0.9517], ["N", 0.3191, 0.1915, 0.9601], ["Si", 0.1601, 0.1647, 0.9468], ["Si", 0.069, 0.8454, 0.8478], ["O", 0.2546, 0.8907, 0.7854], ["Si", 0.1299, 0.6925, 0.8884], ["Si", 0.3545, 0.4445, 0.8622], ["O", 0.2002, 0.3618, 0.6304], ["O", 0.1333, 0.8883, 0.6318], ["Sr", 0.5409, 0.3777, 0.6631], ["O", 0.3724, 0.7519, 0.7632], ["O", 0.7069, 0.3469, 0.6294], ["O", 0.5569, 0.7895, 0.811], ["O", 0.7303, 0.5559, 0.907], ["N", 0.7905, 0.8961, 0.7726], ["N", 0.0158, 0.6566, 0.9159], ["O", 0.3428, 0.1601, 0.6281], ["Si", 0.0074, 0.347, 0.9476], ["O", 0.3725, 0.5509, 0.8361], ["O", 0.9053, 0.7255, 0.7759], ["Sr", 0.0084, 0.1584, 0.6647], ["O", 0.9224, 0.4057, 0.7505], ["O", 0.8669, 0.2165, 0.9617], ["O", 0.5223, 0.0072, 0.6264], ["O", 0.967, 0.2078, 0.7303], ["O", 0.0728, 0.5476, 0.8704], ["O", 0.3174, 0.2965, 0.8489], ["Sr", 0.5704, 0.8792, 0.7369], ["Si", 0.0914, 0.5365, 0.7491], ["N", 0.1697, 0.8016, 0.9628], ["O", 0.1697, 0.9864, 0.8276], ["Sr", 0.7294, 0.1408, 0.9168], ["O", 0.3219, 0.6297, 0.624], ["O", 0.2999, 0.7307, 0.819], ["N", 0.8543, 0.7089, 0.6276], ["O", 0.4727, 0.4813, 0.6231], ["O", 0.972, 0.2947, 0.856], ["O", 0.9901, 0.7073, 0.8269], ["Sr", 0.1515, 0.5666, 0.6712], ["Si", 0.875, 0.0579, 0.7914], ["O", 0.8426, 0.0101, 0.9069], ["Si", 0.869, 0.6641, 0.9237], ["Si", 0.8173, 0.8385, 0.6388], ["Si", 0.722, 0.8281, 0.8084], ["O", 0.8311, 0.1707, 0.779], ["O", 0.6675, 0.8448, 0.9631], ["Sr", 0.2721, 0.9703, 0.9273], ["Sr", 0.3482, 0.5234, 0.926], ["Si", 0.9562, 0.9879, 0.924], ["O", 0.516, 0.9727, 0.9594], ["Si", 0.5828, 0.4383, 0.8912], ["N", 0.8954, 0.8521, 0.6711], ["N", 0.6506, 0.805, 0.6344], ["O", 0.7865, 0.4859, 0.8046], ["O", 0.4462, 0.0143, 0.7232], ["O", 0.8379, 0.7624, 0.726]]}, "definitions": "The barrier for holes is the channel's valence edge less the insulator's, and that for electrons is the insulator's conduction edge less the channel's. By our own rule, the glass's valence edge passes over one filled level for every 20 anions, which in oxides usually puts it 0.2 to 0.7 eV under the highest, and with nitrogen can put it further. Its conduction edge passes over up to as many empty levels that are spread over fewer than ten atoms.", "run_times": ["r²SCAN and HSE06 on the channel's crystal (4 atoms): 11 s on 16 vCPUs (Intel Xeon).", "melt, quench and vibrations of the glass with PET-MAD, 6 runs (117 atoms): 1,943 to 2,346 s each on 4 vCPUs (AMD EPYC).", "r²SCAN relaxation of the glass in the DFT code, 6 runs (117 atoms): 270 to 652 s each on 16 vCPUs (AMD EPYC, Intel Xeon).", "levels of the glass in the DFT code, once with HSE06 and twice with dielectric-dependent PBE0, 6 runs (117 atoms): 281 to 407 s each on 16 vCPUs (Intel Xeon).", "melt and quench of the insulator on the channel with PET-MAD, 10 runs (296 atoms): 750 to 1,705 s each on 16 vCPUs (AMD EPYC, Intel Xeon).", "r²SCAN relaxation of the stack in the DFT code, 10 runs (386 atoms): 484 to 1,129 s each on 16 vCPUs (Intel Xeon)."]}